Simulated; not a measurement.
{"formula": "MgNi3C", "space_group": "Pm-3m", "property": "relaxed structure and ground state", "method": {"name": "vdW-DF3-opt2", "program": "VASP 6.6.1", "in_general": "The crystal is relaxed with density functional theory in VASP, a plane-wave PAW code, using vdW-DF3-opt2, a nonlocal van der Waals functional, with spin. DFT starts from a learned potential's guess (PET-MAD or PET-OMat) where that lies near the starting structure, and from the starting structure too where the guess goes far. A few collinear magnetic orders are tried wherever a moment survives, and the relaxation keeps the starting symmetry unless such an order lowers it. All this is at 0 K, for perfectly ordered crystals, without zero-point energy, spin–orbit coupling or a Hubbard U. VASP gives the energies, forces and stresses, and our own optimiser moves the atoms and the cell, with the stress corrected for the finite cutoff."}, "values": {"volume_Å3_per_atom": 10.95, "density_g_per_cm3": 6.44, "formation_energy_eV_per_atom": -0.155, "band_gap_eV": 0.0, "magnetic_order": "none"}, "structure": {"cell": {"a": 3.797}, "sites": [["Mg", "1a", 0, 0, 0], ["Ni", "3c", 0, 0.5, 0.5], ["C", "1b", 0.5, 0.5, 0.5]], "relaxed_in": "vdW-DF3-opt2", "starting_structure": "a calculated one from the Materials Project", "before_relaxation": {"space_group": "Pm-3m", "cell": {"a": 3.784}, "sites": [["Mg", "1a", 0, 0, 0], ["Ni", "3c", 0, 0.5, 0.5], ["C", "1b", 0.5, 0.5, 0.5]]}}, "notes_on_the_results": {"notes": ["Relaxed MgNi₃C: space group Pm-3m, 5 atoms in the primitive cell, 10.95 Å³ per atom, 6.44 g/cm³", "Neighbours: Mg has 12 Ni at 2.68 Å [cuboctahedron]. Ni has 2 C at 1.90 Å (180° apart), 4 Mg at 2.68 Å and 8 Ni at 2.68 Å. C has 6 Ni at 1.90 Å [CNi₆ octahedron]. The shortest Mg–Mg distance is 3.80 Å.", "Formation energy: −0.155 eV per atom, from hcp Mg (space group P6_3/mmc), ferromagnetic fcc Ni (space group Fm-3m) and graphite (space group P6_3/mmc).", "Magnetism: no moments. No lower state came from starting with parallel or opposed spins. The first, coarse run had moments, which died in the relaxation.", "Band gap (vdW-DF3-opt2): none, so it is a metal. The density of states at the Fermi level, averaged over about 0.1 eV, is 1.05 per eV per atom."]}, "run_times": {"this_calculation": ["VASP, vdW-DF3-opt2 single point, 14 runs: from 16 s (5 atoms, 500 k-points, light settings) to 2.5 min (10 atoms, 250 k-points, spin-polarised, light settings) on 16 vCPUs, summing to 13 min.", "The learned potential PET-OMat, finite-difference Hessian to precondition DFT's relaxation, 2 runs (5 atoms): 9 to 11 s each on 4 vCPUs (AMD EPYC).", "VASP, vdW-DF3-opt2 relaxation, 2 runs (5 atoms, 500 k-points, spin-polarised, 3 steps): 1.8 to 2.6 min each on 16 vCPUs.", "VASP, vdW-DF3-opt2 single point with band energies (5 atoms, 864 k-points, bands at 85 k-points): 38 s on 16 vCPUs (AMD EPYC).", "Together these used 4.9 vCPU-hours."]}}